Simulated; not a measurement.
{"formula": "C8H7ClO2", "space_group": "P2_1/c", "property": "refractive index and optical absorption", "method": {"name": "r²SCAN+rVV10 by independent particles, moved to HSE06's gap, without excitons, local fields, phonons or spin–orbit coupling", "program": "dft", "known_error": "In our tests on three crystals of molecules or rare-gas atoms the refractive index was 6 to 9% too high, partly because their relaxed cells are denser than the measured ones."}, "notes": ["Local fields, which are strong in a molecule or a molecular ion, would lower the index most along its bonds, and can halve the birefringence, though they hardly changed a carbonate's.", "The onsets rest on HSE06's gap, which is too narrow in such crystals, and leave out excitons, which lower a real edge and so take back much of that error, or reverse it. In our two tests, that gap lay 0.3 and 0.4 eV above the measured edge of absorption.", "The remaining notes are on the crystal's structure and ground state.", "In a crystal of molecules, the gap in r²SCAN+rVV10 was typically 35 to 45% narrower than by G₀W₀ in our tests."], "structure": {"cell": {"a": 8.645, "b": 5.794, "c": 15.154, "beta": 102.37}, "sites": [["C", "4e", 0.1257, 0.1107, 0.2448], ["C", "4e", 0.1576, 0.2267, 0.6839], ["C", "4e", 0.1802, 0.1481, 0.3369], ["C", "4e", 0.2438, 0.0262, 0.7119], ["C", "4e", 0.2659, 0.1536, 0.8669], ["C", "4e", 0.2718, 0.654, 0.1463], ["C", "4e", 0.2977, 0.506, 0.3046], ["C", "4e", 0.3712, 0.5782, 0.0815], ["H", "4e", 0.0571, -0.0412, 0.2203], ["H", "4e", 0.1545, 0.0218, 0.3846], ["H", "4e", 0.1604, 0.7208, 0.1059], ["H", "4e", 0.3063, 0.121, 0.9386], ["H", "4e", 0.3327, 0.697, 0.6826], ["H", "4e", 0.3651, 0.6605, 0.3274], ["H", "4e", 0.4375, 0.6677, 0.974], ["O", "4e", 0.3642, 0.7215, 0.0138], ["O", "4e", 0.4528, 0.0973, 0.5921], ["Cl", "4e", 0.083, 0.2247, 0.0692]], "relaxed_in": "r²SCAN+rVV10", "starting_structure": "a measured one from the Crystallography Open Database"}, "values": {"refractive_index_at_long_wavelengths": 1.73, "electronic_permittivity": 2.98, "refractive_index_at_589_nm": 1.76, "refractive_index_at_589_nm_by_polarisation": {"along a": 1.61, "along b": 1.77, "perpendicular to the ab plane": 1.89}, "birefringence_at_long_wavelengths": 0.253, "birefringence_at_589_nm": 0.281, "abbe_number": 29, "onset_of_direct_absorption_at_1_per_μm_eV": 5.33, "onset_above_band_gap_eV": 0.05, "onset_of_direct_absorption_at_10_per_μm_eV": 5.41, "direct_absorption_at_589_nm_per_μm": 0, "efficiency_of_an_ideal_solar_cell_0.5_μm_thick_by_direct_absorption_percent": 0.0}, "ground_state": {"method": "r²SCAN+rVV10", "program": "dft", "energy_above_hull_meV_per_atom": 188, "magnetic_order": "none"}, "notes_on_the_results": {"notes": ["Every transition is moved up by 0.83 eV, which makes the least direct gap 5.28 eV, as in HSE06. That is also its band gap.", "The transition across r²SCAN+rVV10's least direct gap, at Γ, is forbidden or nearly so: its Kane energy 2|p|²/m is under 0.01 eV. The first transition at that point whose mean Kane energy is 1 eV or more lies 0.26 eV higher.", "The polarisations' onsets lie close together: their spread, from where one reaches 1 per μm to where all do, is 0.07 eV.", "Up to 12 eV, the mean ε₂, smoothed by 0.1 eV, has peaks of 7.4 at 5.9 eV, 2.0 at 8.1 eV, 1.8 at 9.5 eV and 3.1 at 11.7 eV.", "The remaining notes are on the crystal's structure and ground state.", "Its volume ends 8% smaller than in the measured structure from which it began. The calculation leaves out thermal and zero-point expansion."]}, "run_times": {"this_property": ["HSE06 single point with band energies (72 atoms, 8 k-points, bands at 4 k-points): 32 s on 32 vCPUs (Intel Xeon).", "r²SCAN+rVV10 single point with independent-particle optics (72 atoms, 24 k-points, 12-point k-mesh for the optics, 293 bands, k·p interpolation between the k-points): 99 s on 16 vCPUs (Intel Xeon).", "r²SCAN+rVV10 single point with independent-particle optics (72 atoms, 24 k-points, 1 k-point for the optics, 110 empty bands): 43 s on 16 vCPUs (Intel Xeon).", "Together these used 55 vCPU-minutes."]}}